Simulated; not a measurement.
{"formula": "Pd4Au", "space_group": "Immm", "property": "magnetic ground state among collinear orders", "method": {"name": "r²SCAN", "program": "dft", "known_error": "On metals with no moment on V to Ni or in an f shell in our tests, it told rightly whether a magnet has a net moment or is an antiferromagnet in 4 of 7, gave moments to 7 of 18 that have no magnetic order, and made weak magnets' moments several times too large. Its competing phases and elements may have used any of our builds. Put on one zero, their energies agreed within 0.13 meV per atom in nine of ten, but about one magnetic run in fifty ended in another state."}, "notes": ["The moments are spins alone, and a site's is that within a sphere whose radius is about 0.4 of its atom's shortest bond.", "A label such as Pd1 counts that element's sites, in the structure's order.", "The values with spin–orbit coupling rest on a further run, with no atom moved and the spins started along c. All the others leave it out."], "caution": "Some of these results are doubtful; see the notes after them.", "structure": {"cell": {"a": 2.804, "b": 3.929, "c": 14.032}, "sites": [["Pd", "4i", 0, 0, 0.2016], ["Pd", "4i", 0, 0, 0.3973], ["Au", "2a", 0, 0, 0]], "relaxed_in": "r²SCAN", "starting_structure": "a calculated one from the Alexandria database"}, "values": {"magnetic_order": "ferromagnetic", "kind_of_order_is_decided_in_this_method": false, "net_moment_μB_per_formula_unit": 1.29, "magnetisation_T": 0.19, "site_moments_μB": {"Pd1": 0.38, "Pd2": 0.28, "Au": 0.04}, "spin_polarisation_at_fermi_level_percent": -70, "with_spin_orbit": {"sizes_of_spin_moments_μB": {"Pd": 0.3}, "net_spin_moment_μB_per_formula_unit": 1.2}, "without_it_on_the_same_k_points": {"sizes_of_spin_moments_μB": {"Pd": {"from": 0.29, "to": 0.39}}, "net_spin_moment_μB_per_formula_unit": 1.35}, "list_of_orders": [{"order": "parallel spins", "energy_meV_per_magnetic_atom": 0}, {"order": "spins opposed in all of the Pd2–Pd2 pairs at 2.88 Å", "energy_meV_per_magnetic_atom": 2.9}, {"order": "no moments", "energy_meV_per_magnetic_atom": 6.0}]}, "ground_state": {"method": "r²SCAN", "program": "dft", "energy_above_hull_meV_per_atom": 13}, "notes_on_the_results": {"notes": ["By their coarse meshes of k-points, the list's energies can be several meV off.", "The polarisation is averaged over about 0.1 eV, and is negative since it favours the minority spin.", "The magnetic order is undecided, since the lowest states are too close to rank with confidence. One of them has opposed spins and no net moment, and the values are for another. DFT often gives a metal weak moments that the real one lacks, so this one's may not be real.", "This is the lowest state found from 21 collinear starts. The list's distances and energies, per Pd, are from rougher runs with fewer k-points, on the structure relaxed from parallel spins. With the two compared states relaxed and with the full k-points, the best other state lies 2.9 meV per Pd higher."]}}